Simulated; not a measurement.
{"formula": "CaSn2As2", "space_group": "R-3m", "property": "band gap", "method": {"name": "HSE06, without phonons or spin–orbit coupling, but for the values that name the coupling", "program": "dft", "known_error": "In our tests HSE06 closed several narrow gaps, of up to 0.3 eV, and an optical one of 0.75 eV. A zero can also be false where the real crystal has a lower symmetry."}, "values": {"band_gap_eV": 0.0, "band_gap_with_spin_orbit_eV": 0.0}, "structure": {"cell": {"a": 4.156, "c": 26.005}, "sites": [["Ca", "3a", 0, 0, 0], ["Sn", "6c", 0, 0, 0.2102], ["As", "6c", 0, 0, 0.403]], "relaxed_in": "r²SCAN+rVV10", "starting_structure": "a calculated one, made by putting other elements into a structure from the Materials Project or the Crystallography Open Database and relaxing it with the learned potential PET-OMat"}, "ground_state": {"method": "r²SCAN+rVV10", "program": "dft", "energy_above_hull_meV_per_atom": 0, "band_gap_eV": 0.0, "band_gap_with_spin_orbit_eV": 0.0, "magnetic_order": "none"}, "notes_on_the_results": {"notes": ["The valence and conduction bands overlap, by at least 0.28 eV.", "When HSE06 is made self-consistent with spin–orbit coupling, any gap is still under 0.05 eV."]}, "run_times": {"this_property": ["HSE06 single point with band energies (5 atoms, 121 k-points, bands at 6 k-points): 78 s on 16 vCPUs (AMD EPYC).", "HSE06+SOC single point with band energies (5 atoms, 121 k-points, bands at 2 k-points): 5.0 min on 16 vCPUs (Intel Xeon).", "Together these used 1.7 vCPU-hours."]}}